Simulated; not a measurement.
{"formula": "BaHoFe2O5", "space_group": "Pmma", "property": "altermagnetism and spin splitting", "method": {"name": "r²SCAN+U (U = 2.5 eV on Fe)", "program": "our DFT code", "known_error": "Its classing of a given order agreed with a second analysis for all 137 antiferromagnets in our tests, so it is as sure as the calculated order and structure."}, "notes": ["These values belong to the calculated collinear order, which may well not be the real one, and another order would have others.", "The class leaves out the moments of the 4f electrons that are held in the core, and so holds only while those have no order of their own.", "The remaining notes are on the crystal's structure and ground state.", "Ho is calculated as trivalent, with its 4f electrons held in the core, so their moment and levels are left out. Its PAW file is pslibrary's, regenerated with an added f projector that was set by agreement with VASP.", "In our tests on oxides, the gap in r²SCAN with a U missed measured ones by 0.5 eV on average, and was about as often too wide as too narrow.", "r²SCAN+U can choose the wrong magnetic order, or give one to a crystal that really has none."], "caution": "The crystal's structure or ground state is in some doubt; see the notes after the results.", "structure": {"cell": {"a": 8.042, "b": 3.836, "c": 7.548}, "sites": [["Ba", "2a", 0, 0, 0], ["Ho", "2c", 0, 0, 0.5], ["Fe", "2f", 0.25, 0.5, 0.2561], ["Fe", "2f", 0.25, 0.5, 0.7299], ["O", "2e", 0.25, 0, 0.3159], ["O", "2e", 0.25, 0, 0.6758], ["O", "2f", 0.25, 0.5, 0.0052], ["O", "4j", 0.0125, 0.5, 0.3144]], "relaxed_in": "r²SCAN+U (U = 2.5 eV on Fe)", "starting_structure": "a measured one from the Crystallography Open Database"}, "values": {"is_altermagnet_without_4f_moments": false, "largest_spin_moment_within_a_sphere_without_4f_moments_μB": 3.73}, "ground_state": {"method": "r²SCAN+U", "program": "our DFT code", "energy_above_hull_meV_per_atom": 14, "magnetic_order_without_4f_moments": "antiferromagnetic"}, "notes_on_the_results": {"notes": ["In the calculated order, spins are opposed in all of the Fe1–Fe2 pairs at 3.58 Å and in all of the Fe1–Fe1 pairs at 3.84 Å. An element's sites are numbered as they come in the structure. The real crystal's pattern can be another.", "It isn't an altermagnet, since a translation takes one spin's atoms to the other's, which makes the two spins' bands the same at every k-point. None of the orders that were searched is one.", "The remaining notes are on the crystal's structure and ground state.", "The lowest calculated mixture of competing phases rests on the fitted energy of Fe, with which that metal's compounds are usually off by 0.1 eV for each of its atoms, and seldom by over 0.3. Alloys and other metal-rich compounds of Fe are left out in r²SCAN+U, and one of them might lower the mixture."]}}